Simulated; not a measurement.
{"formula": "Tl2MnCl2F2", "space_group": "I4/mmm", "property": "relaxed structure and formation energy", "method": {"name": "r²SCAN+U+rVV10 (U = 1.7 eV on Mn)", "program": "our DFT code", "known_error": "On oxides and halides with a U in our tests, it missed measured formation enthalpies by 0.03 eV per atom and volumes by 2% on average. Its competing phases and elements may have used any of our builds. Put on one zero, their energies agreed within 0.13 meV per atom in nine of ten, but about one magnetic run in fifty ended in another state."}, "notes": ["A learned potential took the relaxation's first steps, and DFT finished it. No distortion of lower symmetry was looked for, except any that an order of spins or orbitals brings, so the crystal may be unstable against one.", "The values with spin–orbit coupling rest on a further run, with no atom moved and the spins started along c. All the others leave it out. In our tests on six compounds, our DFT code and VASP differed by 0.01 eV per atom on average in the coupling's effect on the formation energy.", "The hull is built from a list of measured and predicted phases of these elements, in the same method. Most of those were relaxed by a learned potential and then loosely by DFT, which in a few left the potential's cell as it was.", "The energies of the metals with a U, and of O₂, F₂ and Cl₂, each have a shift that is fitted to measured formation enthalpies.", "In our tests on fluorides of Cr and Co, the method favoured the metal's higher valence by about 0.2 eV per metal atom, which bears on the energy above the hull.", "The formation energy is relative to hcp Tl, Mn's fitted energy, Cl₂'s fitted energy and F₂'s fitted energy.", "Our list of phases has no other structure of this formula, so none was compared.", "Its gap is called direct or indirect in the zone of the magnetic cell, which is twice as large as the crystal's primitive cell and folds its bands.", "In our tests on five chlorides and bromides, the gap in r²SCAN with a U was up to 1.5 eV too narrow. We have tested no fluoride, whose gap may be several eV too narrow.", "With spin–orbit coupling a gap in r²SCAN+U+rVV10 is usually too narrow, so it needn't be nearer the real one than the gap without.", "r²SCAN+U+rVV10 can choose the wrong magnetic order, or give one to a crystal that really has none."], "structure": {"cell": {"a": 4.37, "c": 15.586}, "sites": [["Tl", "4e", 0, 0, 0.3699], ["Mn", "2a", 0, 0, 0], ["Cl", "4e", 0, 0, 0.1625], ["F", "4c", 0, 0.5, 0]], "relaxed_in": "r²SCAN+U+rVV10 (U = 1.7 eV on Mn)", "before_relaxation": {"source": "a calculated one from the Alexandria database", "space_group": "I4/mmm", "cell": {"a": 4.455, "c": 16.268}, "sites": [["Tl", "4e", 0, 0, 0.3682], ["Mn", "2a", 0, 0, 0], ["Cl", "4e", 0, 0, 0.1577], ["F", "4c", 0, 0.5, 0]]}}, "values": {"formation_energy_eV_per_atom": -1.896, "energy_above_hull_meV_per_atom": 28, "band_gap_eV": 3.57, "gap_is_direct": false, "least_direct_gap_eV": 3.61, "density_g_per_cm3": 6.39, "volume_Å3_per_atom": 21.26, "magnetic_order": "antiferromagnetic", "kind_of_order_is_decided_in_this_method": true, "net_moment_μB_per_formula_unit": 0.0, "formation_energy_with_spin_orbit_eV_per_atom": -1.843, "band_gap_with_spin_orbit_eV": 3.33, "dimensions_of_bonding": 3, "is_polar": false, "nearest_neighbours_Å": {"Mn–F": 2.18, "Mn–Cl": 2.53, "Tl–F": 2.98}, "neighbours": {"Tl": "4 F at 2.98 Å and 5 Cl (4 at 3.13 and 1 at 3.23 Å)", "Mn": "4 F at 2.18 Å and 2 Cl at 2.53 Å [MnF₄Cl₂ octahedron]", "Cl": "1 Mn at 2.53 Å and 5 Tl (4 at 3.13 and 1 at 3.23 Å)", "F": "2 Mn at 2.18 Å (180° apart) and 4 Tl at 2.98 Å"}, "shortest_distances_of_other_pairs_Å": {"Tl–Mn": 3.7}, "lowest_mixture_of_other_formulas": [{"formula": "TlCl", "space_group": "Pm-3m", "share_of_atoms": 0.571, "formation_energy_eV_per_atom": -1.158, "structure_is_from": "the Materials Project"}, {"formula": "MnF2", "space_group": "Pbcn", "share_of_atoms": 0.429, "formation_energy_eV_per_atom": -2.944, "structure_is_from": "the Materials Project"}], "energy_above_that_mixture_meV_per_atom": 28}, "notes_on_the_results": {"notes": ["Through its 5 Cl and 4 F, Tl shares faces with 5 Tl and 4 Mn, edges with 4 Tl, and corners with 8 Tl and 1 Mn. Through its 2 Cl and 4 F, Mn shares faces with 8 Tl, and corners with 2 Tl and 4 Mn (Mn–F–Mn 180°).", "The MnF₂ in the mixture lies 3 meV per atom below its usual form, which is in space group P4_2/mnm (COD 9007535).", "Occupations of the d shells' natural orbitals, out of 1 for each spin, with U = 1.7 eV on Mn: Mn, majority 1.00 × 3, 0.99 × 2 and minority 0.08, 0.07, 0.02 × 3."]}, "run_times": {"relaxation_and_ground_state": ["The learned potential PET-OMat, first guess at the structure, which DFT may not use (7 atoms): 12 s on 4 vCPUs (Intel Xeon).", "Our DFT code, r²SCAN+U+rVV10 single point, 6 runs (spin-polarised): from 7 s (7 atoms, 64 k-points, light settings) to 18 s (14 atoms, 36 k-points, light settings) on 4 vCPUs (Intel Xeon), summing to 63 s.", "Our DFT code, r²SCAN+U+rVV10 relaxation (7 atoms, 75 k-points, spin-polarised, 7 steps): 16 s on 4 vCPUs (Intel Xeon).", "Our DFT code, r²SCAN+U+rVV10 relaxation, 3 runs (spin-polarised): from 8 s (7 atoms, 288 k-points, 2 steps) to 12 s (14 atoms, 144 k-points, 3 steps) on 16 vCPUs (Intel Xeon), summing to 29 s.", "Our DFT code, r²SCAN+U+rVV10 single point with band energies, 5 runs (14 atoms, spin-polarised): from 7 s (24 k-points, bands at 13 k-points) to 18 s (144 k-points, bands at 20 k-points) on 16 vCPUs, summing to 59 s.", "Our DFT code, r²SCAN+U+rVV10+SOC single point with band energies, 2 runs (14 atoms, 24 k-points): 22 s (bands at 13 k-points) and 54 s (with a search for the band edges over many further k-points) on 16 vCPUs (Intel Xeon).", "Together these used 50 vCPU-minutes."]}}